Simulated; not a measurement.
{"formula": "Au2NpBr6", "space_group": "C2/c", "property": "magnetic ground state among collinear orders", "method": {"name": "r²SCAN+rVV10", "program": "dft", "known_error": "On compounds of Ce, Yb and the actinides in our tests, it told rightly whether a magnet has a net moment or is an antiferromagnet in 29 of 41, and gave moments to 30 of 43 that have no magnetic order."}, "notes": ["The moments are spins alone, and a site's is that within a sphere whose radius is about 0.4 of its atom's shortest bond.", "A label such as Br1 counts that element's sites, in the structure's order.", "The values with spin–orbit coupling rest on a further run, with no atom moved and the spins started along c. All the others leave it out. A small change in an actinide's spin doesn't show that the coupling matters little.", "A partly filled 5f shell has several states in r²SCAN, and a calculation can end in one that is up to 0.1 eV per atom above the lowest, with another gap and another ranking of the magnetic orders.", "The moments on neptunium are the spins alone, without the orbital moment, which opposes the spin and is usually as large or larger. The real moments on neptunium, and their order, may be quite different, or they may vanish.", "r²SCAN puts the filled 5f levels of neptunium too high and the empty ones too low, so the real gap may be much wider than r²SCAN's, as it was by 1.5 to 2 eV in our tests of three dioxides."], "caution": "Some of these results are doubtful; see the notes after them.", "values": {"magnetic_order": "ferromagnetic", "kind_of_order_is_decided_in_this_method": false, "net_moment_μB_per_formula_unit": 3.0, "magnetisation_T": 0.12, "site_moments_μB": {"Np": 2.95, "Br1": -0.04, "Br3": -0.05}, "with_spin_orbit": {"sizes_of_spin_moments_μB": {"Np": 2.79}, "net_spin_moment_μB_per_formula_unit": 2.88}, "without_it_on_the_same_k_points": {"sizes_of_spin_moments_μB": {"Np": 2.95}, "net_spin_moment_μB_per_formula_unit": 3.0}, "list_of_orders": [{"order": "spins opposed in none of the Np–Np pairs at 4.26 Å and half at 8.00 Å", "energy_meV_per_magnetic_atom": -106}, {"order": "spins opposed in all of the Np–Np pairs at 4.26 Å and half at 8.00 Å", "energy_meV_per_magnetic_atom": -99}, {"order": "parallel spins", "energy_meV_per_magnetic_atom": 0}, {"order": "spins opposed in none of the Np–Np pairs at 4.26 Å and all at 8.00 Å", "energy_meV_per_magnetic_atom": 0.1}]}, "structure": {"cell": {"a": 13.136, "b": 12.826, "c": 6.894, "beta": 98.01}, "sites": [["Au", "8f", 0.1118, 0.002, 0.333], ["Np", "4e", 0, 0.4026, 0.25], ["Br", "8f", 0.1212, 0.4318, 0.6195], ["Br", "8f", 0.124, 0.1329, 0.59], ["Br", "8f", 0.1258, 0.2673, 0.1156]], "relaxed_in": "r²SCAN+rVV10", "starting_structure": "a calculated one from the Alexandria database"}, "ground_state": {"method": "r²SCAN+rVV10", "program": "dft", "energy_above_hull_meV_per_atom": 57}, "notes_on_the_results": {"notes": ["By their coarse meshes of k-points, the list's energies can be several meV off.", "The crystal's relaxation moved far from the starting structure.", "The magnetic order is undecided, since the lowest states are too close to rank with confidence. One of them has opposed spins and no net moment, and the values are for another.", "This is the lowest state found from 15 collinear starts. The list's distances and energies, per Np, are from rougher runs with fewer k-points, on the structure relaxed from parallel spins. With the full k-points, and relaxed only where that promised a gain, the best other state lies within 0.1 meV per Np of it. The list leaves out further states, from +2.3 up.", "The rougher runs and the final ones disagree by far more than their k-points explain, so they probably reached different fillings of the orbitals. So the differences from parallel spins in the list aren't couplings of the spins, and the order is in doubt."]}}